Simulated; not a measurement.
{"formula": "Y3BiO3", "space_group": "C2/m", "property": "point defect", "of": {"defect": "interstitial Y"}, "method": {"name": "HSE06 supercell at one k-point, with the atoms held where r²SCAN left them after a search in PBEsol, and corrected for its size", "program": "VASP 6.6.1, with our DFT code for the band gap and the permittivities, and pydefect 0.10.1 for the correction"}, "notes": ["Charges from +3 to −3 were calculated, in a supercell of 70 atoms whose images lie 11.7 Å apart. There, at one mean-value k-point, away from Γ, VASP relaxed 18 defect structures with PBEsol, and then, with r²SCAN, the best at each charge that the defect held. A relaxation stops, often at its first step in the second functional, once it is predicted to gain under 4 meV more in the first or 8 meV in the second, and that gain is counted. One that runs out of steps may have up to 50 meV left. The size correction (after Kumagai and Oba) uses a static permittivity of 21 to 29 by axis.", "Each charge's spin was chosen at a k-point that splits degenerate levels, and in PBEsol unless another came close there, so a higher one may be the true one. Only its likeliest places were calculated, so a lower one may have been missed. Only the nearest neighbours are listed, so longer bonds may be left out."], "caution": "Some of these results are doubtful; see the notes after them.", "values": {"host_band_gap_eV": 0.71, "stable_charges": [0, -2], "further_charges_may_be_stable": true, "transition_levels": [{"charges": "0/-2", "above_valence_band_eV": 0.17, "below_conduction_band_eV": 0.54}]}, "structure": {"cell": {"a": 13.114, "b": 3.897, "c": 11.737, "beta": 118.43}, "sites": [["Y", "4i", 0.1221, 0, 0.4403], ["Y", "4i", 0.1291, 0, 0.9038], ["Y", "4i", 0.3459, 0, 0.795], ["Bi", "4i", 0.3815, 0, 0.3197], ["O", "4i", 0.0623, 0, 0.1911], ["O", "4i", 0.3108, 0, 0.5922], ["O", "4i", 0.3374, 0, 0.9857]], "relaxed_in": "r²SCAN", "starting_structure": "a guess, made by putting other elements into another crystal's structure, and relaxing or resizing it with learned potentials"}, "ground_state": {"method": "r²SCAN", "program": "our DFT code", "energy_above_hull_meV_per_atom": 36, "magnetic_order": "none"}, "notes_on_the_results": {"notes": ["VASP then ran HSE06 on five of the defect's structures and on the perfect cell, with the atoms held. Those are the states that were stable in r²SCAN or might become so, and the hybrid hasn't tested any other charge. The valence-band top is the perfect cell's highest level, moved by r²SCAN's step from its k-point to the true top, and the gap of 0.7 eV is HSE06's by our DFT code. These values leave out spin–orbit coupling, which hardly changes the ground state's gap.", "As the Fermi level rises through the gap, the defect's charge goes from 0 to −2. (0/−2) lies 0.17 eV above the valence-band top and 0.54 eV below the conduction-band bottom. It takes more than one electron at once, but there the charge −1 lies 0.09 eV higher, so near that a negative U isn't shown. No positive state was found to be stable in the gap (though the crossing (+1/0) lies only 0.15 eV inside the valence band).", "Counting from the valence-band top, the study from r²SCAN's energies, in the same gap, has (0/−1) at 0.10 eV; (−1/−2) at 0.13 eV.", "At a charge of 0, with one unpaired electron and 66% of the atoms' spin on two Y, it has 4 O at 2.18 to 2.36 Å. At a charge of −2, with one unpaired electron and 62% of the atoms' spin on three Y, it has 4 O at 2.20 to 2.33 Å.", "At a charge of +1 at least one starting structure didn't settle, or rearranged the whole cell, and is left out. Not every starting structure settled in the search for a distortion that traps a hole at a charge of −3, so a lower state at a charge of −2 may have been missed.", "The remaining notes are on the crystal's structure and ground state.", "In r²SCAN, a gap as narrow as this crystal's is often half the real one, or less."], "on_the_method": {"known_error": "This sort of defect wasn't checked systematically, but donors' levels deeper than 0.1 eV were 0.3 eV from measured ones on average, and anion vacancies' 0.5 eV."}}, "run_times": {"this_property": ["Our DFT code, r²SCAN single point (14 atoms, 36 k-points): 9 s on 4 vCPUs (AMD EPYC).", "Our DFT code, HSE06 single point with band energies, 2 runs (14 atoms, 81 k-points): 3.1 min (bands at 3 k-points) and 4.1 min (bands at 1 k-point) on 16 vCPUs (AMD EPYC).", "Our DFT code, r²SCAN single point with band energies (14 atoms, 100 k-points, bands at 4 k-points): 19 s on 4 vCPUs (AMD EPYC).", "Our DFT code, r²SCAN DFPT Γ-point phonons, permittivity and Born charges with their ground state (14 atoms, 108 k-points, 192-point k-mesh for the density and further k-points of its own for the field's response): 4.4 min on 16 vCPUs (AMD EPYC).", "pydefect, finite-size charge corrections, 27 runs: 2 to 3 s each on 4 vCPUs, summing to 59 s.", "Its runs, timed or not, include those on the perfect crystal, and the semilocal search for the defect's structures."]}}